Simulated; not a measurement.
{"formula": "ZnCr3O(PO4)3", "space_group": "P2_1/m", "property": "band gap", "method": {"name": "HSE06, without phonons or spin–orbit coupling", "program": "dft", "known_error": "In our tests on 44 magnetic insulators of 3d metals, HSE06 missed the measured gap, mostly an edge of absorption, by 0.7 eV on average, and was usually too wide."}, "notes": ["Excitations within a partly filled d shell can absorb light far below this gap.", "Coordinates of k are in the reciprocal axes of the conventional cell.", "The remaining notes are on the crystal's structure and ground state.", "r²SCAN+U can choose the wrong magnetic order, or give one to a crystal that really has none."], "caution": "The crystal's structure or ground state is in some doubt; see the notes after the results.", "values": {"band_gap_eV": 3.56, "gap_type": "direct", "valence_top_at": "zone-boundary point k = (0, 0, 0.5)", "conduction_bottom_at": "zone-boundary point k = (0, 0, 0.5)", "least_direct_gap_eV": 3.56, "sizes_of_the_largest_moments_within_atomic_spheres_μB": {"Cr": 2.46}}, "structure": {"cell": {"a": 7.28, "b": 6.216, "c": 10.377, "beta": 100.33}, "sites": [["Zn", "2e", 0.3761, 0.25, 0.8545], ["Cr", "2a", 0, 0, 0], ["Cr", "2e", 0.364, 0.25, 0.2023], ["Cr", "2e", 0.7665, 0.25, 0.4466], ["P", "2e", 0.2137, 0.25, 0.4832], ["P", "2e", 0.6937, 0.25, 0.1238], ["P", "2e", 0.7258, 0.25, 0.7686], ["O", "2e", 0.0108, 0.25, 0.4096], ["O", "2e", 0.1231, 0.25, 0.0954], ["O", "2e", 0.343, 0.25, 0.3815], ["O", "2e", 0.4941, 0.25, 0.0408], ["O", "2e", 0.6478, 0.25, 0.2615], ["O", "2e", 0.786, 0.25, 0.6384], ["O", "2e", 0.9027, 0.25, 0.8805], ["O", "4f", 0.2083, 0.5366, 0.8982], ["O", "4f", 0.2594, 0.0558, 0.5738], ["O", "4f", 0.3999, 0.5623, 0.2032]], "relaxed_in": "r²SCAN+U (U = 1 eV on Cr)", "starting_structure": "a calculated one from the Alexandria database"}, "ground_state": {"method": "r²SCAN+U", "program": "dft", "energy_above_hull_meV_per_atom": 73, "band_gap_eV": 1.99, "magnetic_order": "ferrimagnetic", "kind_of_order_is_decided_in_this_method": false}, "notes_on_the_results": {"notes": ["Both edges belong to the majority spin.", "The remaining notes are on the crystal's structure and ground state.", "The magnetic order is undecided, since the lowest states are too close to rank with confidence.", "The gap depends on the order: in r²SCAN+U and on the same k-points, another state, with opposed spins and no net moment, has a gap that is 0.32 eV wider."]}, "run_times": {"this_property": ["HSE06 single point with band energies (40 atoms, 18 k-points, bands at 6 k-points, spin-polarised): 1.7 min on 16 vCPUs (AMD EPYC)."]}}